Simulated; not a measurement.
{"formula": "Mg3B7O13F", "space_group": "R3c", "property": "large polarons", "method": {"name": "r²SCAN, by Fröhlich's model and Feynman's solution of it, from the band masses, the Born charges and the vibrations at Γ", "program": "dft", "known_error": "In our tests on six simple semiconductors and halides, the electrons' coupling lay within 20% of the value that follows from measurements in five (listed by Devreese, arXiv:cond-mat/0004497) and was half of it in CuCl (whose measured phonon we took from memory), and holes, edges of d or f bands and compounds of Pb, Bi or Po weren't tested."}, "notes": ["Masses are in electron masses, at the polar phonons' energy from each band edge, and α is the Fröhlich coupling. The model leaves out short-range forces, which can trap a carrier whatever its α.", "The remaining notes are on the crystal's structure and ground state.", "The gap in r²SCAN is typically 20 to 30% too narrow, by our tests."], "caution": "Some of these results are doubtful; see the notes after them.", "structure": {"cell": {"a": 8.46, "c": 21.13}, "sites": [["Mg", "18b", 0.059, 0.529, 0], ["B", "6a", 0, 0, 0.1122], ["B", "18b", 0.0055, 0.4996, 0.2591], ["B", "18b", 0.1009, 0.2053, 0.4807], ["O", "6a", 0, 0, 0.4975], ["O", "18b", 0.0226, 0.4389, 0.6971], ["O", "18b", 0.0272, 0.2268, 0.9219], ["O", "18b", 0.0679, 0.3719, 0.1391], ["O", "18b", 0.1642, 0.0055, 0.6146], ["F", "6a", 0, 0, 0.3064]], "relaxed_in": "r²SCAN", "starting_structure": "a guess, made by putting other elements into another crystal's structure, and relaxing or resizing it with learned potentials"}, "values": {"electron_frohlich_coupling": 2.34, "electron_polaron_binding_meV": 244, "electron_polaron_mass_m_e": 1.2, "hole_frohlich_coupling": 5.87, "hole_polaron_binding_meV": null, "hole_polaron_mass_m_e": null, "mean_longitudinal_polar_phonon_meV": 101}, "ground_state": {"method": "r²SCAN", "program": "dft", "energy_above_hull_meV_per_atom": 0, "magnetic_order": "none"}, "notes_on_the_results": {"notes": ["ε∞ is 2.57 and ε₀ is 6.01, and 1/ε∞ − 1/ε₀, as a mean over directions, is 0.223. The longitudinal polar modes that screen most lie between 44 and 175 meV. One mean stands for them only roughly.", "Electrons, at Γ: the conductivity mass is 0.76, and α uses ⟨√m⟩² = 0.76. Summed over the polar modes, α is 2.34, and with a mean phonon of 101 meV the length √(ħ/2mω) is 7.1 Å. The polaron is bound by 244 meV, and its mass is 1.2.", "Holes, at Γ: the conductivity mass is 4.4, and α uses ⟨√m⟩² = 4.7, over 2 bands. Summed over the polar modes, α is 5.87, and with a mean phonon of 101 meV the length √(ħ/2mω) is 2.8 Å. The polaron is bound by 661 meV, and its mass is 43. With the band's anisotropy, the coupling is taken to add to the polaron's mass as α = 6.51 would in a round band. The bands' mixing, which is left out, would make the polaron heavier. By direction and band, the masses run from about 2.2 to 7.7 or more, so one mass stands for them only roughly. The polaron's binding and mass count as no value, since so strongly coupled a carrier may well trap itself and hop, which a large polaron's model doesn't describe."]}, "run_times": {"this_property": ["r²SCAN DFPT Γ-point phonons, permittivity and Born charges with their ground state (48 atoms, 3×3×3 k-mesh, further k-points of its own for the field's response): 3.7 min on 16 vCPUs (Intel Xeon).", "r²SCAN single point with band energies (48 atoms, 3×3×3 k-mesh, bands at 56 k-points): 54 s on 16 vCPUs (Intel Xeon).", "Together these used 74 vCPU-minutes."]}}